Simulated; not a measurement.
{"step": "CH3CH2OH* + Br* → CH3CH2O* + HBr*", "face": "W(110)", "about": "Part of a network of reactions for the thermal atomic layer deposition of W on itself. The slab was cut from the crystal at rev-vdW-DF2's lattice (a = 3.172 Å), and is 6.7 Å thick, with its lowest 50% of atoms held. In rev-vdW-DF2's tests of this slab with Cl, CO and an adatom, a finer k-mesh than the energies' moved an energy of adsorption by up to 0.04 eV (2.1%), a wider cell (where the site was the same) by 0.010 eV (0.5%), and more held layers by 0.02 eV (0.8%), where the percentages are of those energies' mean size.", "method": "Plane-wave PAW DFT in our DFT code. rev-vdW-DF2 made the structures and vibrations, from starts that learned potentials proposed, and r²SCAN+rVV10, optB88-vdW and RPBE are single points on those structures. optB88-vdW is close kin to rev-vdW-DF2, so their agreement shows little, and RPBE has no dispersion, so it binds large fragments too weakly. A star marks what is adsorbed. Each fragment is alone in its cell on a clean face, where a film that grows is crowded and rough. Energies are electronic, with no zero-point energy unless they say so. The slab is W64, with its lowest 32 atoms held, in a cell of 1.14 nm² by 25 Å, with a dipole correction. Its k-mesh is 3×3 for structures and 3×3 for energies, which are extrapolated from a Gaussian smearing of 0.2 eV. Each energy had a search for lower electronic states. rev-vdW-DF2's also tested for a magnet, and the other methods have spin only where it found one. Wavenumbers are with the slab held still, so by the reduced mass the stretch of a bond to one of its atoms is too low, by up to about half where that atom is much the lighter. Reactants and products are each at their lowest found, and apart, from runs that aren't among those timed here. Atoms count as bonded within 1.22 times the sum of their covalent radii plus 0.1 Å, and hollows of different stacking aren't told apart.", "search": "The learned potential PET-MAD began 18 scans and 40 guesses with the bonds half made, and refined the lowest, which it also tried at 24 other places. Another learned potential climbed from 32 copies of the lowest tops. DFT tried 3 of the lowest paths, and a lower one may exist. Moves between sites and conformers are taken to be faster than the step. One calculator jumped between all these structures, which is the likely cause of any warning on its trajectory's energy.", "known_errors": ["Against 15 barriers of small molecules on Ru, Rh, Ir and NiAl, derived from measurements (three are those of functionals that match molecular beams, one of them RPBE), the mean absolute error was 0.41 eV (46% of the mean size) in rev-vdW-DF2, 0.50 (55%) in r²SCAN+rVV10, 0.35 (39%) in optB88-vdW and 0.16 (18%) in RPBE. On average rev-vdW-DF2 put the 7 from the gas 0.56 eV (77%) too low, the 5 splittings on the surface 0.29 eV (31%) too low and the 3 recombinations 0.28 eV (22%) too high. In rev-vdW-DF2, 29 differences between them of over 0.2 eV (0.87 on average) were 58% off, and 86% had the right sign. So rev-vdW-DF2 missed our pass mark (0.2 eV and 25%, with differences under 50% off and 85% right in sign). RPBE met it. Trends between faces are barely tested. No measured case had a halogen, a precursor or a large ligand, or was on Mo or a silicide.", "A random 162 steps were searched again on PET-MAD alone, about three times as hard and from another seed. In rev-vdW-DF2 its top was over 0.1 eV lower (about 14% of a typical barrier) in 24, and that much higher in 11. Only 10 of the lower ones were converged saddles that lead to the products, and those were at most 0.5 eV lower.", "As a test of the program alone, VASP made r²SCAN+rVV10 single points on the same structures for 1099 steps of smaller fragments without spin. Its barriers differed from our DFT code's by a mean 0.004 eV (0.6% of their mean size), and by at most 0.03."], "outcome": "The top is a saddle that was converged on DFT's forces, with a negative curvature along its mode. DFT relaxations from its two sides gave the structures before and after it. Those could stop at 0.05 eV/Å, so either may be a shelf and no true minimum.", "top_above_the_reactants_eV": {"rev-vdW-DF2": 1.3, "r²SCAN+rVV10": 1.44, "optB88-vdW": 1.24, "RPBE": 1.43, "range": "0.20 eV, 15% of their mean size (0.20 eV without RPBE)"}, "reaction_energy_eV": {"rev-vdW-DF2": 0.98, "r²SCAN+rVV10": 1.08, "optB88-vdW": 0.94, "RPBE": 1.09, "range": "0.15 eV, 15% of their mean size (0.14 eV without RPBE)", "signs": "agree"}, "rates": {"about": "By transition-state theory, at kT/h over the highest in free energy of the top and the two sides, with no tunnelling, diffusion or count of equivalent paths. Where two fragments meet, a constant is per site, and is to be multiplied by both coverages. The adsorbate's atoms vibrate harmonically on a rigid slab, with imaginary modes and those under 50 cm⁻¹ raised to that, which understates the entropy of what is loosely bound.", "°C": [200, 300, 400], "forward": {"rev-vdW-DF2_zero_point_change_to_the_top_eV": -0.15, "rev-vdW-DF2_prefactor_over_the_top_at_300_°C_per_s": "9.8e+12", "log10_rate_constant_per_s": {"rev-vdW-DF2": [0.7, 2.9, 4.4], "r²SCAN+rVV10": [-0.9, 1.6, 3.3], "optB88-vdW": [1.3, 3.4, 4.9], "RPBE": [-0.8, 1.7, 3.4], "range": [2.2, 1.8, 1.6], "range_without_RPBE": [2.2, 1.8, 1.6]}}, "backward": {"rev-vdW-DF2_zero_point_change_to_the_top_eV": -0.03, "rev-vdW-DF2_prefactor_over_the_top_at_300_°C_per_s": "5.0e+12", "log10_rate_constant_per_s": {"rev-vdW-DF2": [9.5, 10.1, 10.5], "r²SCAN+rVV10": [9.0, 9.7, 10.2], "optB88-vdW": [9.8, 10.3, 10.7], "RPBE": [9.3, 9.9, 10.3], "range": [0.8, 0.6, 0.5], "range_without_RPBE": [0.8, 0.6, 0.5]}}}, "in_rev-vdW-DF2": {"apart": {"CH3CH2OH*": "O to 1 W", "Br*": "Br to 3 W", "HBr*": "Br to 1 W", "CH3CH2O*": "O to 3 W"}, "along_the_path": {"before": {"eV_against_the_top_on_the_structures_mesh": -1.16, "parting_O8–H9_Å": 0.99, "forming_H9–Br10_Å": 2.49, "bonded": "O to 2 W; Br to 3 W"}, "top": {"eV_against_the_top_on_the_structures_mesh": 0.0, "parting_O8–H9_Å": 3.48, "forming_H9–Br10_Å": 1.47, "bonded": "O to 2 W; Br to 1 W"}, "after": {"eV_against_the_top_on_the_structures_mesh": -0.21, "parting_O8–H9_Å": 4.11, "forming_H9–Br10_Å": 1.47, "bonded": "O to 3 W; Br to 1 W"}}, "at_the_top": {"bonds_to_the_slab_Å": {"O8–W(s)": [2.1, 2.12], "Br10–W(s)": [2.77]}, "own_bonds_Å": {"C1–C5": 1.51, "C5–O8": 1.45, "H9–Br10": 1.47}, "bader_charge_e": -0.65, "bader_charges_e": {"C1": 0.02, "C5": 0.45, "O8": -1.15, "Br10": -0.13}, "work_function_eV": {"clean": 5.02, "with_it": 4.09}, "d_band_centre_of_the_bonded_atoms_when_clean_eV": 0.0, "largest_move_of_a_slab_atom_Å": 0.08, "wavenumbers_cm-1": "121i 32 37 66 84 88 89 144 212 239 329 403 496 774 851 989 1075 1115 1245 1331 1358 1420 1431 1449 2166 2891 2937 2957 3007 3013", "structure_Å": "C1 0.00 0.00 3.63; H2 0.33 -1.05 3.68; H3 -0.08 0.39 4.66; H4 0.77 0.57 3.10; C5 -1.34 0.13 2.94; H6 -2.13 -0.45 3.45; H7 -1.67 1.18 2.88; O8 -1.27 -0.38 1.58; H9 -0.63 -3.30 3.35; Br10 -1.97 -3.55 2.79; W(s) -2.72 -0.70 0.06; W(s) 0.12 -0.77 0.05; W(s) -1.78 -3.37 0.03"}}, "run_times": ["a search for a fragment's poses with the learned potential PET-MAD (73 atoms): 358 s on 16 vCPUs (Intel Xeon).", "a search for a step's saddles with the learned potential PET-MAD (74 atoms): 1,412 s on 16 vCPUs (AMD EPYC).", "rev-vdW-DF2 search for a saddle and its ends in our DFT code, with the learned potential PET-MAD choosing the steps, 2 runs (74 atoms): 1,372 to 5,724 s each on 16 vCPUs (AMD EPYC).", "rev-vdW-DF2 relaxation of a slab in our DFT code (64 atoms): 78 s on 16 vCPUs (Intel Xeon).", "rev-vdW-DF2 single point on a slab in our DFT code, with a search for lower electronic states, 3 runs (64 to 74 atoms): 122 to 591 s each on 16 vCPUs (AMD EPYC, Intel Xeon).", "r²SCAN+rVV10 single point on a slab in our DFT code, with a search for lower electronic states, 2 runs (64 to 74 atoms): 151 to 196 s each on 16 vCPUs (AMD EPYC).", "optB88-vdW single point on a slab in our DFT code, with a search for lower electronic states, 2 runs (64 to 74 atoms): 45 to 78 s each on 16 vCPUs (AMD EPYC).", "RPBE single point on a slab in our DFT code, with a search for lower electronic states, 2 runs (64 to 74 atoms): 29 to 56 s each on 16 vCPUs (AMD EPYC).", "searches for saddles and their ends with a learned potential, and not DFT (74 atoms): 32 s on one shared H100.", "rev-vdW-DF2 force constants of an adsorbate by finite differences in our DFT code, 2 runs (74 atoms): 925 to 1,130 s each on 16 vCPUs (AMD EPYC)."]}